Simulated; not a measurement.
{"formula": "SrMgSnSe4", "space_group": "Fdd2", "property": "relaxed structure and ground state", "method": {"name": "AM05", "program": "VASP 6.6.1", "in_general": "The crystal is relaxed with density functional theory in VASP, a plane-wave PAW code, using AM05, a GGA functional, with spin. DFT starts from a learned potential's guess (PET-MAD or PET-OMat) where that lies near the starting structure, and from the starting structure too where the guess goes far. A few collinear magnetic orders are tried wherever a moment survives, and the relaxation keeps the starting symmetry unless such an order lowers it. All this is at 0 K, for perfectly ordered crystals, without zero-point energy, spin–orbit coupling, a Hubbard U or long-range dispersion forces. VASP gives the energies, forces and stresses, and our own optimiser moves the atoms and the cell, with the stress corrected for the finite cutoff."}, "structure": {"cell": {"a": 21.768, "b": 22.066, "c": 13.396}, "sites": [["Sr", "8a", 0, 0, 0], ["Sr", "8a", 0, 0, 0.4954], ["Sr", "16b", 0.0022, 0.2473, 0.9972], ["Mg", "16b", 0.0736, 0.3742, 0.2822], ["Mg", "16b", 0.1125, 0.3765, 0.7497], ["Sn", "16b", 0.0692, 0.1252, 0.2064], ["Sn", "16b", 0.1147, 0.1246, 0.7468], ["Se", "16b", 0.0319, 0.1233, 0.8785], ["Se", "16b", 0.0326, 0.3757, 0.611], ["Se", "16b", 0.0362, 0.3742, 0.1003], ["Se", "16b", 0.0377, 0.1269, 0.3882], ["Se", "16b", 0.1229, 0.2148, 0.6286], ["Se", "16b", 0.1233, 0.0366, 0.6244], ["Se", "16b", 0.1239, 0.0347, 0.129], ["Se", "16b", 0.124, 0.2144, 0.1252]], "relaxed_in": "AM05", "starting_structure": "a measured one from the Crystallography Open Database", "before_relaxation": {"space_group": "Fdd2", "cell": {"a": 21.76, "b": 21.858, "c": 13.406}, "sites": [["Sr", "8a", 0, 0, 0], ["Sr", "8a", 0, 0, 0.4958], ["Sr", "16b", 0.002, 0.2473, 0.9963], ["Mg", "16b", 0.0738, 0.3746, 0.2809], ["Mg", "16b", 0.1118, 0.3765, 0.7493], ["Sn", "16b", 0.0693, 0.1251, 0.2063], ["Sn", "16b", 0.1148, 0.1246, 0.7467], ["Se", "16b", 0.0317, 0.1232, 0.875], ["Se", "16b", 0.0323, 0.3758, 0.614], ["Se", "16b", 0.0377, 0.3743, 0.1014], ["Se", "16b", 0.0395, 0.1267, 0.3861], ["Se", "16b", 0.1225, 0.2146, 0.6289], ["Se", "16b", 0.1234, 0.037, 0.6249], ["Se", "16b", 0.1241, 0.0352, 0.1288], ["Se", "16b", 0.1236, 0.2144, 0.1262]]}}, "values": {"volume_Å3_per_atom": 28.73, "density_g_per_cm3": 4.51, "formation_energy_eV_per_atom": -1.081, "band_gap_eV": 1.87, "least_direct_gap_eV": 1.87, "magnetic_order": "none"}, "measured": ["Measured at an unlisted temperature: a = 21.760 Å, b = 21.858 Å and c = 13.406 Å (Assoud et al., Chemistry of Materials, 2004; COD 4000405). The relaxed volume is 0.9% larger. In the measured cell, the relaxed fractional coordinates put every atom within 0.05 Å of its measured place."], "notes_on_the_results": {"notes": ["Relaxed SrMgSnSe₄: space group Fdd2, 56 atoms in the primitive cell, 28.73 Å³ per atom, 4.51 g/cm³", "Neighbours: Sr1, Sr2 and Sr3 have 8 Se at 3.20 to 3.35 Å. Mg1 and Mg2 have 4 Se at 2.55 to 2.64 Å [MgSe₄, with angles of 97 to 127°]. Sn1 and Sn2 have 4 Se at 2.52 to 2.57 Å [SnSe₄, with angles of 101 to 122°]. Se1, Se2, Se3, Se4, Se5, Se6, Se7 and Se8 have 1 Sn at 2.52 to 2.57 Å, 1 Mg at 2.55 to 2.64 Å and 2 Sr at 3.20 to 3.35 Å. The shortest Mg–Sn distance is 3.30 Å.", "Formation energy: −1.081 eV per atom, from fcc Sr (space group Fm-3m), hcp Mg (space group P6_3/mmc), grey Sn (space group Fd-3m) and trigonal Se (space group P3_121).", "Magnetism: no moments survive from a start with parallel spins.", "Band gap (AM05): 1.87 eV, direct, at Γ."]}, "run_times": {"this_calculation": ["The learned potential PET-MAD, first guess at the structure, which DFT may not use (56 atoms): 12 s on 4 vCPUs (Intel Xeon).", "VASP, AM05 single point, 2 runs (56 atoms): 20 min (4 k-points, spin-polarised, light settings) and 27 min (16 k-points) on 32 vCPUs (AMD EPYC).", "The learned potential PET-OMat, finite-difference Hessian to precondition DFT's relaxation (56 atoms): 14 s on 4 vCPUs (Intel Xeon).", "VASP, AM05 relaxation (56 atoms, 4 k-points, 5 steps): 28 min on 32 vCPUs (AMD EPYC).", "VASP, AM05 single point with band energies (56 atoms, 9 k-points, bands at 16 k-points): 67 min on 32 vCPUs (AMD EPYC).", "Together these used 76 vCPU-hours."]}}